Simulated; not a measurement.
{"formula": "Li3Pd3Zn2", "space_group": "R3m", "property": "optical response and colour of a metal", "method": {"name": "r²SCAN", "program": "dft", "known_error": "In our tests on 21 metals, its reflectance near 633 nm missed the measured one by 4 percentage points in the median, but by 19 to 28 in copper, TiN and AuAl₂, and in an earlier test by 38 in VN."}, "notes": ["The spectrum is that of independent particles, without local fields or spin–orbit coupling. The free electrons' damping isn't calculated, but taken as 0.1 eV. The transitions between bands are smeared by 0.1 eV, and their lifetimes, which would smooth peaks and dips, are left out.", "A reflectance is a flat surface's at normal incidence, and the colour is that of its mirror reflection in daylight. They and ε are means over polarisations. The film is free-standing and has that mean ε, and the sunlight is AM1.5G. The sphere is far smaller than the wavelength, and a value for a range is a mean over photon energy.", "The lowest plasmon is taken as the first energy at which ε₁ rises through zero with an ε₂ under 2, or under 5 if that zero is sharp."], "values": {"unscreened_plasma_energy_of_free_electrons_eV": 5.61, "polarisation_of_plasmon_and_onset": "none, as they are those of the mean ε", "lowest_plasmon_eV": null, "interband_onset_eV": null, "reflectance_percent": {"450 nm": 57, "550 nm": 60, "633 nm": 65, "650 nm": 66}, "permittivity_at_633_nm": {"ε1": -8.9, "ε2": 11}, "interband_ε2": {"0.5 eV": 143, "0.75 eV": 57, "1 eV": 25, "1.25 eV": 14, "1.5 eV": 9.6, "2 eV": 10, "3 eV": 7.5, "5 eV": 3.3}, "plasmonic_quality_−ε1/ε2_at_633_nm": 0.84, "colour_CIELAB": {"L*": 82, "a*": 2, "b*": 3, "C*": 4}, "sunlight_absorbed_by_an_opaque_piece_percent": 27, "daylight_through_a_10_nm_film_percent": 36, "width_of_hyperbolic_range_eV": 0.0, "absorption_of_a_small_sphere_in_water_um2_per_um3": {"400 to 700 nm": 26, "700 to 1350 nm": 3.9}, "mean_interband_ε2_from_800_to_2500_nm": 41}, "structure": {"cell": {"a": 4.252, "c": 20.814}, "sites": [["Li", "3a", 0, 0, 0], ["Li", "3a", 0, 0, 0.1264], ["Li", "3a", 0, 0, 0.503], ["Pd", "3a", 0, 0, 0.377], ["Pd", "3a", 0, 0, 0.6268], ["Pd", "3a", 0, 0, 0.876], ["Zn", "3a", 0, 0, 0.252], ["Zn", "3a", 0, 0, 0.7507]], "relaxed_in": "r²SCAN", "starting_structure": "a guess, made by putting other elements into another crystal's structure, and relaxing or resizing it with learned potentials"}, "ground_state": {"method": "r²SCAN", "program": "dft", "energy_above_hull_meV_per_atom": 7, "magnetic_order": "none"}, "notes_on_the_results": {"notes": ["The mean ε₁ first rises through zero at 6.89 eV, but with an ε₂ of 2.0 that is too damped to count as a plasmon. With such a loss a zero counts only if its width is under a fifth of its energy, and this one's width is 3.41 eV. The mean ε has no plasmon up to 24 eV. By axis, the lowest plasmons are: none under 8 eV (a zero at 6.88 eV is too damped) across c and 6.89 eV along c.", "Up to 8 eV, the mean ε₂ of the transitions between bands has a local peak of 166 at 0.4 eV. It is already over 1 at 0.3 eV, the lowest energy that is looked at, so no onset is given.", "At 633 nm, depending on the polarisation, it reflects 66% across c and 63% along c, a contrast of 3 points.", "The absorption of a small sphere of it in water has no strong, clear peak between 0.5 and 5 eV, but rises to 122 μm² per μm³ by 5 eV. The sphere's plasmon needs ε₁ near −3.5 and a small ε₂."]}, "run_times": {"this_property": ["r²SCAN single point with independent-particle optics (8 atoms, 500 k-points, 96 bands, k·p interpolation between the k-points): 34 s on 4 vCPUs (AMD EPYC)."]}}